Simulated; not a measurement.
{"formula": "NdTiGe", "space_group": "P4/nmm", "property": "magnetic ground state among collinear orders", "method": {"name": "r²SCAN", "program": "our DFT code", "known_error": "On metals with no moment on V to Ni or in an f shell in our tests, it told rightly whether a magnet has a net moment or is an antiferromagnet in 4 of 7, gave moments to 7 of 18 that have no magnetic order, and made weak magnets' moments several times too large. Its competing phases and elements may have used one too. Put on one zero, their energies agreed within 0.13 meV per atom in nine of ten, but about one magnetic run in fifty ended in another state."}, "notes": ["The moments are spins alone, and a site's is that within a sphere whose radius is about 0.4 of its atom's shortest bond.", "A real form can lie above another if it is made at high pressure or temperature. DFT can also misrank two forms, as r²SCAN puts rutile above anatase, and hcp Co above bcc.", "Nd is calculated as trivalent, with its 4f electrons held in the core, so their moment and levels are left out. Its PAW file is pslibrary's, regenerated with an added f projector that was set by agreement with VASP.", "r²SCAN can give a metal moments that are too large, or that the real one lacks, and can choose the wrong order."], "caution": "Some of these results are doubtful; see the notes after them.", "values": {"magnetic_order_without_4f_moments": "ferromagnetic", "kind_of_order_is_decided_in_this_method": false, "net_moment_without_4f_moments_μB_per_formula_unit": 1.64, "magnetisation_without_4f_moments_T": 0.28, "site_moments_without_4f_moments_μB": {"Nd": 0.22, "Ti": 0.79, "Ge": -0.06}, "spin_polarisation_at_fermi_level_percent_without_4f_moments": -21, "list_of_orders": [{"order": "parallel spins", "energy_meV_per_magnetic_atom": 0}, {"order": "spins opposed in 1/4 of the Ti–Ti pairs at 2.91 Å, half at 4.11 Å and none at 8.05 Å", "energy_meV_per_magnetic_atom": 11.2}, {"order": "parallel spins with other moments on Ti", "energy_meV_per_magnetic_atom": 33}, {"order": "spins opposed in half of the Ti–Ti pairs at 2.91 Å, half at 4.11 Å and all at 8.05 Å", "energy_meV_per_magnetic_atom": 66}]}, "structure": {"origin_choice": 2, "cell": {"a": 4.113, "c": 8.051}, "sites": [["Nd", "2c", 0.25, 0.25, 0.3506], ["Ti", "2a", 0.75, 0.25, 0], ["Ge", "2c", 0.25, 0.25, 0.7773]], "relaxed_in": "r²SCAN", "starting_structure": "a measured one from the Crystallography Open Database"}, "measured": ["The measured magnetic order of its Nd atoms is antiferromagnetic, by magnetic susceptibility, at low temperature (Welter et al., Journal of Alloys and Compounds, 1999). The calculation holds the 4f electrons of Nd in the core, and so leaves out their moments.", "The measured ordered moment of its Nd atoms is 2.48 μB, at 2 K, by neutron diffraction, on a powder (Klosek, thesis, 2002). The calculation holds the 4f electrons of Nd in the core, and so leaves out their moments.", "A real order can be non-collinear, or repeat over a longer distance than any of the few arrangements that are calculated.", "An ordered moment that is measured by neutrons includes the orbital part, and in an antiferromagnet is lowered by zero-point fluctuations of the spins, while a calculated one is the spin within a sphere."], "ground_state": {"method": "r²SCAN", "program": "our DFT code", "energy_above_hull_meV_per_atom": 8}, "notes_on_the_results": {"notes": ["By their coarse meshes of k-points, the list's energies can be several meV off.", "The polarisation is averaged over about 0.1 eV, and is negative since it favours the minority spin.", "The crystal lies 8 meV per atom above another structure of this formula, one built by analogy in space group I4/mmm.", "The magnetic order is undecided, since the lowest states are too close to rank with confidence. One of them has opposed spins and no net moment, and the values are for another.", "This is the lowest state found from ten collinear starts. The list's distances and energies, per Ti, are from rougher runs with fewer k-points, on the structure relaxed from parallel spins. With the two compared states relaxed and with the full k-points, the best other state lies 0.2 meV per Ti higher. The best other state turns over less often than the simplest orders do, as with two layers up and two down. Against parallel spins, one of the simplest lies at +55 meV per Ti with the full k-points, and any that had only a rougher run may lie lower. The list leaves out further states, from +66 up.", "By our own fit to the orders' energies, the couplings compete. So a non-collinear order, which this search leaves out, may be lower."]}}